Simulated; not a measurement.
{"formula": "ZrSnSb", "space_group": "P4/nmm", "property": "Mössbauer parameters", "of": {"nucleus": "121Sb"}, "method": {"name": "r²SCAN", "program": "dft", "known_error": "In our tests its isomer shifts missed 16 measured ones by 0.5 mm/s on average, and its quadrupole couplings missed 83 measured ones of various elements, three of them Sb's, by 10% in the median."}, "notes": ["The parameters are for atoms at rest. Velocities are for the γ ray of 37.13 keV. The coupling is eQVzz, for the ground level's tabulated quadrupole moment Q of −543 mb (Stone, IAEA, INDC(NDS)-0833, 2021).", "The isomer shift is against InSb, from the density at the nucleus by a straight line that is fitted to the measured shifts of 16 sites. In our tests that line put InSb itself at +0.47 mm/s, and not at zero. How well it ranks similar crystals hasn't been tested.", "Spin–orbit coupling is left out, which can move the gradients at and beside Sn and Sb. In our tests it moved some heavy elements' by next to nothing, and Bi's in Bi₂Se₃ by over half."], "caution": "Some of these results are doubtful; see the notes after them.", "values": {"sites": {"Sb": {"isomer_shift_mm_per_s": 0.35, "quadrupole_coupling_mm_per_s": -2.36, "Vzz_1e21_V_per_m2": 5.38, "asymmetry": 0, "Vzz_axis": "along c (towards a neighbouring Zr)"}}}, "structure": {"origin_choice": 2, "cell": {"a": 4.032, "c": 8.854}, "sites": [["Zr", "2c", 0.25, 0.25, 0.2669], ["Sn", "2a", 0.75, 0.25, 0], ["Sb", "2c", 0.25, 0.25, 0.6165]], "relaxed_in": "r²SCAN", "starting_structure": "a calculated one from the Alexandria database"}, "ground_state": {"method": "r²SCAN", "program": "dft", "energy_above_hull_meV_per_atom": 2, "magnetic_order": "none"}, "notes_on_the_results": {"notes": ["At Sb, a coarser mesh of k-points changes the quadrupole coupling by 0.24 mm/s.", "By Löwdin's projections, Sb's valence shell holds 1.62 s and 3.54 p electrons, of which the p orbital along the axis of Vzz holds 1.16 electrons, and the two across it 1.19 each on average. These counts move charge from anions to cations, so they compare only between sites with like neighbours, and to about 0.03 electron. In our tests an imbalance of under 0.2 electron followed the gradient poorly. In a few test crystals an s electron was worth about −19 mm/s of shift, and a p electron +1."]}, "run_times": {"this_property": ["r²SCAN single point with electric field gradients (6 atoms, 2,700 k-points): 12 s on 16 vCPUs (AMD EPYC).", "r²SCAN single point with electric field gradients (6 atoms, 1,210 k-points): 16 s on 4 vCPUs (AMD EPYC).", "r²SCAN single point (6 atoms, 576 k-points): 17 s on 4 vCPUs (AMD EPYC).", "Together these used 5.4 vCPU-minutes."]}}